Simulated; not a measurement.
{"formula": "Pr2O2Se", "space_group": "P-3m1", "property": "phonon spectrum", "method": {"name": "harmonic phonons by finite displacements in r²SCAN", "program": "Our DFT code for the forces and phonopy 4.13 for the interpolation, with our own scripts for the force constants and sums", "known_error": "In our tests of r²SCAN on insulators without moments, the highest optical frequency at Γ, without any longitudinal shift, was typically 1.3% from the measured one (91 crystals) and the entropy at 298 K 1.2% (62), with nine in ten within about 6 and 4%, but one soft polar mode was 30% too low."}, "notes": ["The force constants are from frozen waves at 13 distinct wavevectors, on a superlattice that is at least 16 Å across.", "The LO–TO splitting is from Born charges and ε∞ found by perturbation theory in our DFT code with r²SCAN.", "The optical frequencies at Γ are without the shift of the longitudinal modes.", "The sums over the modes are given whether or not the crystal survives to each temperature, and leave out anharmonicity and thermal expansion.", "The sums also lack the part of the 4f electrons that are held in the core.", "An instability between the calculated wavevectors could be missed, as could a weak one to a uniform strain.", "The Debye temperature is that of a Debye spectrum with the same mean frequency, and can lie far from the usual one, which rests on the sound waves.", "The dispersion's lines are in the reciprocal axes of the conventional cell, and run from Γ up to the wave that doubles the primitive cell. A point with * is interpolated, which is least sure for the lowest branches, and can make a real mode imaginary. At ζ = 0 the longitudinal modes have their shift for that direction.", "Our tests of these vibrations against measurement had no crystal with a partly filled 4f shell in the core.", "The remaining notes are on the crystal's structure and ground state.", "Pr is calculated as trivalent, with its 4f electrons held in the core, so their moment and levels are left out. Its PAW file is pslibrary's, regenerated with an added f projector that was set by agreement with VASP.", "Pr's filled 4f level can really lie above the anions' bands, and narrow the gap greatly.", "The gap in r²SCAN is usually too narrow, unless a real 4f level lies inside it."], "caution": "The crystal's structure or ground state is in some doubt; see the notes after the results.", "structure": {"cell": {"a": 4.047, "c": 7.104}, "sites": [["Pr", "2d", "1/3", "2/3", 0.288], ["O", "2d", "1/3", "2/3", 0.6256], ["Se", "1a", 0, 0, 0]], "relaxed_in": "r²SCAN", "starting_structure": "a measured one from the Crystallography Open Database"}, "values": {"has_imaginary_modes": false, "highest_frequency_cm-1": 528, "optical_frequencies_at_gamma_cm-1": [106, 106, 132, 132, 168, 200, 326, 326, 383, 383, 401, 416], "highest_longitudinal_frequency_at_gamma_cm-1": 527, "frequencies_at_zone_boundary_cm-1": {"A": [62, 62, 78, 78, 104, 134, 137, 137, 234, 332, 332, 378, 378, 415, 528], "L": [85, 94, 127, 128, 135, 149, 157, 183, 208, 289, 327, 339, 385, 455, 471], "M": [94, 110, 119, 119, 144, 150, 155, 188, 190, 289, 331, 333, 385, 442, 483]}, "dispersion_cm-1": {"(ζ, 0, 0)": {"ζ = 0": [0, 0, 0, 106, 106, 132, 150, 168, 200, 326, 383, 383, 401, 416, 466], "ζ = 1/8*": [32, 37, 61, 108, 119, 133, 151, 165, 195, 323, 361, 382, 404, 421, 469], "ζ = 1/4": [60, 70, 112, 113, 138, 139, 153, 162, 186, 308, 338, 380, 384, 439, 474], "ζ = 3/8*": [83, 98, 112, 134, 143, 146, 152, 178, 185, 293, 326, 354, 386, 444, 479], "ζ = 1/2": [94, 110, 119, 119, 144, 150, 155, 188, 190, 289, 331, 333, 385, 442, 483]}, "(ζ, ζ, 0)": {"ζ = 0": [0, 0, 0, 106, 106, 132, 150, 168, 200, 326, 383, 383, 401, 416, 466], "ζ = 1/6*": [72, 81, 118, 124, 132, 149, 151, 162, 183, 308, 332, 365, 390, 448, 468], "ζ = 1/4": [98, 111, 118, 138, 150, 153, 156, 176, 181, 287, 321, 339, 397, 461, 461], "ζ = 1/3*": [111, 111, 123, 147, 147, 154, 169, 179, 179, 277, 323, 323, 402, 461, 461], "ζ = 1/2": [94, 110, 119, 119, 144, 150, 155, 188, 190, 289, 331, 333, 385, 442, 483]}, "(0, 0, ζ)": {"ζ = 0": [0, 0, 0, 106, 106, 132, 132, 200, 209, 326, 326, 383, 383, 416, 527], "ζ = 1/8*": [18, 18, 30, 103, 103, 133, 133, 188, 218, 327, 327, 383, 383, 416, 527], "ζ = 1/4": [36, 36, 60, 96, 96, 135, 135, 169, 227, 329, 329, 381, 381, 415, 528], "ζ = 3/8*": [52, 52, 85, 85, 87, 136, 136, 148, 232, 331, 331, 379, 379, 415, 528], "ζ = 1/2": [62, 62, 78, 78, 104, 134, 137, 137, 234, 332, 332, 378, 378, 415, 528]}}, "density_of_states": {"bin_width_cm-1": 40, "percent_of_modes": [0, 4, 16, 26, 12, 1, 0, 6, 12, 8, 2, 10, 2, 0]}, "mean_frequency_cm-1": 233, "mean_frequency_by_element_cm-1": {"Pr": 140, "O": 372, "Se": 142}, "debye_temperature_of_the_mean_frequency_K": 447, "widest_gap_cm-1": 41, "branch_groups": [{"branches": 9, "range_cm-1": [0, 234], "kinetic_energy_percent": {"Pr": 64, "Se": 33}}, {"branches": 6, "range_cm-1": [275, 528], "kinetic_energy_percent": {"O": 96}}], "zero_point_energy_meV_per_atom": 43.3, "vibrational_free_energy_meV_per_atom": {"50 K": 43, "100 K": 40, "200 K": 26, "298 K": 1, "600 K": -114, "1000 K": -324}, "vibrational_entropy_J_per_K_mol_atoms": {"50 K": 2.3, "100 K": 8.4, "200 K": 19.5, "298 K": 27.8, "600 K": 44.1, "1000 K": 56.6}, "isochoric_heat_capacity_J_per_K_mol_atoms": {"50 K": 5.4, "100 K": 12.4, "200 K": 19.3, "298 K": 22.0, "600 K": 24.1, "1000 K": 24.6}, "isochoric_specific_heat_at_298_K_J_per_g_K": 0.28, "mean_on_site_force_constant_N_per_m": {"Pr": 192, "O": 137, "Se": 100}, "rms_displacement_along_one_axis_at_298_K_Å": {"Pr": 0.068, "O": 0.08, "Se": 0.078}, "rms_displacement_along_one_axis_at_0_K_Å": {"Pr": 0.032, "O": 0.056, "Se": 0.04}, "rms_displacement_by_axis_at_298_K_Å": {"Pr": {"c": 0.067, "perpendicular to c": 0.068}, "O": {"c": 0.078, "perpendicular to c": 0.081}, "Se": {"c": 0.072, "perpendicular to c": 0.081}}}, "ground_state": {"method": "r²SCAN", "program": "our DFT code", "energy_above_hull_meV_per_atom": 0, "magnetic_order_without_4f_moments": "none"}, "notes_on_the_results": {"notes": ["The zone's boundary is listed only where a wave doubles the cell. The softest mode there has 92% of its kinetic energy on Pr, and moves the atoms mostly perpendicular to c. Pr moves furthest.", "The remaining notes are on the crystal's structure and ground state.", "Learned potentials relaxed some other structures of this formula and put them higher, and DFT didn't calculate them, so one may still be lower."]}, "run_times": {"this_property": ["Our DFT code, r²SCAN single point, 22 runs: from 7 s (5 atoms, 192 k-points) to 52 s (10 atoms, 96 k-points) on 4 vCPUs (AMD EPYC), summing to 11 min.", "Our DFT code, r²SCAN single point, 44 runs (20 atoms, 48 k-points): 13 to 33 s each on 16 vCPUs (AMD EPYC), summing to 16 min.", "Our DFT code, r²SCAN DFPT permittivity and Born charges with their ground state (5 atoms, 144 k-points, 144-point k-mesh for the field's response in a reduced basis, 600-point k-mesh for the sum of the electric susceptibility): 1.9 min on 4 vCPUs (AMD EPYC).", "phonopy, phonon spectrum and thermal properties from given force constants (5 atoms): 2 s on 4 vCPUs (AMD EPYC).", "phonopy, phonon density of states from given force constants (5 atoms): 2 s on 4 vCPUs (AMD EPYC).", "phonopy, phonon dispersion from given force constants (5 atoms): 2 s on 4 vCPUs (AMD EPYC).", "Together these used 5.2 vCPU-hours."]}}